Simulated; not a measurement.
{"property": "core-level binding energies and their shifts (XPS)", "surface": "amorphous SiO₂ with 4.1 OH per nm²", "species": "HCHO (formaldehyde), adsorbed whole. No atom of it is within bonding distance of the surface. It accepts 2 hydrogen bonds.", "structure_from": "r²SCAN+rVV10 in our DFT code relaxed it, after a search with a learned potential. It's the lowest structure found in which the adsorbate stays whole, but the search also met a lower product of a reaction. In that functional it lies at -0.72 eV from the clean slab and the free adsorbate.", "series": ["Core levels after adsorption of aldehydes and ketones on amorphous SiO₂ with 4.1 OH per nm², changing the groups on the carbonyl", "Core levels after adsorption of HCHO on hydroxylated amorphous oxides, changing the oxide", "Core levels after adsorption of HCHO on hydroxylated SiO₂, changing its form and face", "Core levels after adsorption of HCHO on the metals, nitrides and oxides that meet in selective deposition, changing the surface"], "slab": "The slab was cut from a glass that the learned potential PET-MAD-S 1.6 quenched from the melt, and that r²SCAN+rVV10 relaxed to zero stress. Its lower part is held, and the cut bonds there are capped with H or OH. That potential chose which silanols to condense, and annealed the top, and r²SCAN+rVV10 then chose among several forms. Here its cell has 61 O, 29 Si, 14 H and C in all, on 1.45 nm², which makes 0.69 of the added species per nm². This is one patch of 1.5 nm² of one glass, whose sites differ from each other and from other patches'. It has strained small rings, and hollows about 5 Å deep. The clean face is metastable, as a rearranged form of a slab of 101 atoms lies about 1.6 eV lower in r²SCAN+rVV10.", "definition": "A binding energy is the energy that takes one electron out of that atom's core shell, with the other electrons relaxed and the nuclei held, as in the main line of an X-ray photoelectron spectrum (XPS). It counts from the clean face's vacuum level, with the substrate's own lines held where they are on the clean face, as spectra are aligned in practice. A measured spectrum counts from the sample's Fermi level, and so lies several eV lower, so it's the distances between the lines here, the substrate's included, that compare with one. A shift is this line less the other, so that a positive one is a higher binding energy. Its initial-state part is the change in the depth of the shell's Kohn–Sham level without a hole, and its final-state part is the rest, which is negative where the hole is better screened. Satellites, multiplets and vibrations are left out.", "method": "Plane-wave PAW DFT in VASP 6.6.1, in r²SCAN, HSE06 and PBEsol, all on that one structure, with a cutoff of 450 eV, real-space projectors, Gaussian smearing of 0.05 eV, the Γ point, and the Coulomb kernel cut off across the vacuum. The PAW files are O, Si_GW, H and C. Each energy is the difference of two self-consistent total energies, with and without the hole (ΔSCF). The hole is spherical and has no spin, and the rest of the core is frozen. The runs have no spin. The electron leaves the slab. Our own classical correction turns the thin slab, with a hole in every cell, into a thick solid with one hole. It treats the hole as a charge in a layered dielectric (after Komsa and Pasquarello, Phys. Rev. Lett. 110, 095505, 2013), whose permittivity is the slab's own answer to a field in r²SCAN. With a hole the bands' fillings are held, with few or no empty bands, so VASP's warnings of too few bands and of their order are expected. The energy is minimised until a step gains under 3 meV, or for at most 16 steps (twice, if those still gain over 30), in PBEsol from the ground state's orbitals, and then in each other functional from the last one's. That aims at the state which grows out of the ground state, though where the hole pulls an empty level down, electrons can drift into it. Charges are Bader's, from critic2, and count the hole's own. They're only a rough guide to a shift, since a hole makes its atom's basin swell, and the border between two atoms of one element moves easily. So a species' gain of Bader electrons overstates what the hole draws from the slab, most of all where its atom is bonded to the surface. A bond here is a distance within about 0.4 Å of the sum of two covalent radii.", "scale": "The calculation gives only differences, so each functional is made to match one measured line of each element, which no shift depends on: O 1s at 539.9 eV in H2O gas (as given by Ozaki et al., 2016); C 1s at 290.84 eV in CH4 gas (as given by Wang and Chong, 2025); Si 2p3/2 at 107.1 eV in SiH4 gas (our estimate from the 107.3 eV that Ozaki et al., 2016 give for Si 2p, which we take for the doublet's centre).", "known_errors": "Our lab check was on OH, water and small molecules on oxides, half of them on TiO₂. r²SCAN missed 14 measured shifts between two lines of one element in one sample by 0.30 eV on average, or 11% of their mean size (HSE06 by 0.31 eV and PBEsol by 0.29 eV), and by 1.1 at most, and had the right sign in 14 of the 14 of 0.2 eV or more. It missed 4 distances between lines of unlike elements by 0.34 eV on average, or 0.16% (HSE06 by 0.26 eV and PBEsol by 0.53 eV), and by 0.5 at most. That met our own marks. It had no case like this one, with such a species on this sort of substrate, so these values' errors may be larger. On the molecules by which we chose the PAW files, r²SCAN's shifts differed on average from those of all-electron PySCF, whose whole core relaxes, by 0.03 eV for O (2%; 8 molecules; 0.05 eV in the final-state part alone), 0.05 eV for C (1%; 10 molecules; 0.03 eV in the final-state part alone) and 0.18 eV for Si (7%; 6 molecules; 0.11 eV in the final-state part alone). In tests on a few insulators and semiconductors, a line moved by 0.03 eV on average and 0.16 at most with the holes twice as far apart, at the same coverage (21 holes, in PBEsol); by 0.03 eV on average and 0.10 at most with a thicker slab (9 holes, in PBEsol); by 0.01 eV on average and 0.08 at most with a finer k-mesh (15 holes, in PBEsol); by 0.03 eV on average and 0.13 at most with a cutoff of 600 eV and exact projectors (9 holes, in r²SCAN). Between our thin slabs of one compound, the distance of the substrate's own lines from each other varies by up to about 0.4 eV (0.7 in SrTiO₃). No shift of a surface species from a free molecule was checked against measurements, and such a one also has the error of the face's vacuum level. The lines are for this coverage, and include the field of the species in the other cells. In three PBEsol tests outside metals, a quarter of the coverage moved a line by 0.14 to 0.37 eV, or 14 to 27% of the species' change to the vacuum level. A line also depends on its structure: bonds 0.02 Å shorter moved one molecule's Hf 4f by 0.22 eV.", "substrate": {"about": "Its own lines are of a hole on one atom near the clean slab's middle, which is only 5 Å under its outermost atoms, moved by their initial-state shifts to the mean of that element's atoms there.", "binding_energy_eV": {"Si 2p3/2": {"r²SCAN": 108.86, "HSE06": 108.91, "PBEsol": 108.59}, "O 1s": {"r²SCAN": 538.2, "HSE06": 538.17, "PBEsol": 538.16}}, "standard_deviation_of_those_atoms'_levels_in_r²SCAN_eV": {"Si": 0.18, "O": 0.16}, "electronic_permittivity_in_the_slab's_middle_in_r²SCAN": 2.3, "change_of_the_vacuum_level_from_the_clean_face's_in_r²SCAN_eV": 0.28}, "lines": [{"line": "O 1s", "atom": "O1", "which_is": "O in HCHO (which has no bond to the surface), bonded to C", "atoms_like_it_with_itself": 1, "bond_lengths_ang": {"C": [1.21]}, "hydrogen_bonds": ["accepted from O, 1.89 Å from the H", "accepted from O, 1.84 Å from the H"], "height_over_the_clean_face's_outermost_heavy_atom_ang": -0.5, "doubt": "Its energy was slow to settle, probably as electrons drifted into a level that the hole pulls down. So every functional's value may include some or all of that transfer, and a measured line may be split, or lie higher. ", "binding_energy_eV": {"r²SCAN": 539.59, "HSE06": 539.69, "PBEsol": 539.67}, "shifts": [{"from": "the substrate's own line", "eV": {"r²SCAN": 1.39, "HSE06": 1.52, "PBEsol": 1.51}, "initial-state_part_in_r²SCAN_eV": 1.2, "final-state_part_in_r²SCAN_eV": 0.19}, {"from": "free HCHO's O bonded to C", "eV": {"r²SCAN": 0.15, "HSE06": 0.26, "PBEsol": 0.07}, "initial-state_part_in_r²SCAN_eV": 1.58, "final-state_part_in_r²SCAN_eV": -1.43}], "in_r²SCAN": {"bader_charge_without_and_with_the_hole_e": [-1.16, -0.66], "species'_gain_of_bader_electrons_with_the_hole": 0.25, "correction_for_the_hole's_images_already_included_eV": 2.2}}, {"line": "C 1s", "atom": "C2", "which_is": "C in HCHO (which has no bond to the surface), bonded to 2 H and O", "atoms_like_it_with_itself": 1, "bond_lengths_ang": {"H": [1.1, 1.1], "O": [1.21]}, "height_over_the_clean_face's_outermost_heavy_atom_ang": -0.9, "binding_energy_eV": {"r²SCAN": null, "HSE06": null, "PBEsol": null}}], "agreement_of_the_functionals": {"shifts_whose_sign_they_agree_on": 1, "shifts_whose_sign_they_disagree_on": 0, "other_shifts_within_0.1_eV_of_zero_in_one_or_more": 1, "their_mean_span": "0.17 eV, or 22% of the shifts' mean size"}, "clean_face's_top_atoms'_binding_energies_in_r²SCAN_eV": ["O bonded to H and Si, 0.0 Å deep: 537.80", "O bonded to H and Si, 0.4 Å deep: 538.92", "O bonded to 2 Si, 2.8 Å deep: 538.15"], "structure": {"about": "In Å, with z along the outward normal. The atoms with lines are numbered, and the rest of the species and the slab's nearest atoms follow.", "cell_ang": [[12.048, 0.0, 0.0], [-0.184, 12.041, 0.0], [0.0, 0.0, 21.0]], "atoms": ["O1 0.00 0.00 0.00", "C2 1.10 -0.36 -0.36", "H 1.37 -1.43 -0.39", "H 1.87 0.36 -0.67", "H -1.04 1.51 0.11", "H -1.17 -1.47 0.24", "O 0.86 1.45 -3.04", "O -1.74 2.18 0.12", "O -1.57 -2.33 0.06", "O 2.12 -3.53 -2.41", "O 1.11 -1.20 -3.45", "O -2.15 -1.28 -2.29", "Si 1.18 -2.84 -3.55"]}, "run_times": ["the ground state of a slab in VASP, in PBEsol and then r²SCAN and then HSE06, with its answer to a field (105 atoms): 980 s on 16 vCPUs (AMD EPYC).", "a core hole of a slab in VASP, in PBEsol and then r²SCAN and then HSE06, 2 runs (105 atoms): 647 to 966 s each on 16 vCPUs (AMD EPYC)."]}